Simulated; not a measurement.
{"formula": "Sc4TiN4", "space_group": "I4/m", "property": "band gap", "method": {"name": "HSE06, without phonons or spin–orbit coupling", "program": "dft", "known_error": "In our tests HSE06 closed several narrow gaps, of up to 0.3 eV, and an optical one of 0.75 eV. A zero can also be false where the real crystal has a lower symmetry."}, "notes": ["The calculation keeps the crystal's symmetry, so it could miss a gap that needs orbitals or charges to order, or atoms to pair."], "values": {"band_gap_eV": 0.0}, "structure": {"cell": {"a": 7.015, "c": 4.5}, "sites": [["Sc", "8h", 0.1901, 0.3911, 0], ["Ti", "2a", 0, 0, 0], ["N", "8h", 0.0957, 0.7103, 0]], "relaxed_in": "r²SCAN", "starting_structure": "a calculated one from the Alexandria database"}, "ground_state": {"method": "r²SCAN", "program": "dft", "energy_above_hull_meV_per_atom": 69, "band_gap_eV": 0.0, "magnetic_order": "none"}, "run_times": {"this_property": ["HSE06 single point with band energies (9 atoms, 192 k-points, bands at 5 k-points): 79 s on 16 vCPUs (AMD EPYC).", "HSE06 single point (9 atoms, 192 k-points): 52 s on 16 vCPUs (AMD EPYC).", "Together these used 35 vCPU-minutes."]}}